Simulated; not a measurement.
{"subject": "Segregation of Ru in place of Si to the coincidence interface of Si-terminated CoSi2(111) with Ti(0001)", "series": ["Guests in place of Si at the coincidence interface of Si-terminated CoSi2(111) with Ti(0001), in which the guest changes", "Ru in place of Si at the interfaces of CoSi2 (fluorite), in which the other material or the faces that meet changes"], "method": "Plane-wave PAW r²SCAN, at a cutoff of 510 eV, with no spin–orbit coupling, zero-point energy or entropy. The periodic cell has 153 sites and one guest for every 0.86 nm² of the interface, 9.9 Å from its images. Its size is fixed, and its second interface, whose atoms are held, is 15.2 Å away across the CoSi2. The learned potential PET-MAD proposed forms at the interface from 46 starts. r²SCAN relaxed 7 of those forms, mostly the likeliest to be lowest. The perfect crystal, in a cell of 96 sites, was searched likewise. Throughout, the perfect crystal included, the guest replaces one Si atom. It may prefer another sort of site, which isn't compared here. A guest beside a vacancy wasn't tried, and a large one may lie lower there. Nor was it tried on the sites of the Ti or inside that, where it may lie lower. Relaxations ran to 0.015 eV/Å, looser than the program's default, on 4 k-points with a Gaussian smearing of 0.25 eV. Each energy is a single point on 30 k-points, at a smearing of 0.15 eV, with a search for lower electronic states, extrapolated to no smearing. In those the program solves a few k-points and interpolates to the rest, which isn't its default, and the search's trials take a coarser mesh. The other cells' meshes are about as dense. The other methods are such single points on r²SCAN's lowest structures, scaled to their own volume of CoSi2: PBEsol (390 eV, lengths × 0.9993) and RPBE (390 eV, lengths × 1.0144). Neighbours are an element's atoms up to 1.25 times as far as its nearest. A Bader charge is left out where the program warned that the basins are ill-defined. A segregation energy is a form's energy less that of the guest's lowest form in the perfect crystal, so a negative one means that the interface binds it. Whether the guest would dissolve or precipitate isn't tested.", "known_errors": "In our tests on 6 cases at interfaces, twice the area moved the lowest segregation energy by 0.04 eV on average (8% of the mean size, and at most 0.11 eV), and the change in the work of separation by 0.07 eV on average (8% of the mean size, and at most 0.18 eV). Harder searches on other potentials found a form over 0.05 eV lower, in the bulk or at the interface, in none of 20 random cases, and on the faces in 4 of 20. None of those tests had a compound wire or SiO2. ", "lab_check": "Too few measurements could be compared to pass or fail our segregation energies at interfaces. Against the only one, a loosely measured enthalpy at Al's interface with Al₂O₃, r²SCAN bound the guest too weakly, by 57% of the measured size.", "clean_interface": {"method": "r²SCAN", "surface_cells_of_wire_and_partner": [7, 12], "angle_between_their_shortest_lattice_vectors_deg": 10.9, "wire_strain_percent": 0, "partner_principal_strains_percent": [-2.2, -2.2], "wire_thickness_A": 15.2, "partner_thickness_A": 9.3, "wire_atoms_in_a_full_layer": 21, "wire_atoms_added_at_the_interface": 0, "wires_outer_layers": [{"atoms": 21, "spacing_from_the_partners_first_layer_A": 2.54}], "pairs_across_the_interface": {"Co-Ti": {"shortest_A": 2.64, "within_3.43_A": {"pairs_per_nm2": 22.2, "mean_A": 2.83}}, "Si-Ti": {"shortest_A": 2.46, "within_3.25_A": {"pairs_per_nm2": 37.4, "mean_A": 2.69}}}, "a_layer_of_the_wire": "It has 3 planes, over which its values are means. The outermost plane is 1.81 Å from the partner's first layer.", "work_of_separation_J_m2": 4.07, "work_of_parting_one_layer_within_the_wire_J_m2": 3.36, "partner": "Every layer of it has distorted, by 0.51 to 0.93 Å.", "doubts": ["Some of these results are doubtful; see the notes after them."], "found_by": "learned potentials' searches over translations and the number of the wire's formula units, with the lowest forms relaxed in r²SCAN. The orientation and termination were chosen, and the interface was kept sharp.", "notes_on_the_results": {"doubts": ["It has an electronic state 0.18 eV a cell below the one in which it was relaxed."]}}, "doubts": ["Some of these results are doubtful; see the notes after them."], "in_the_perfect_crystal": [{"form": "in place of Si", "r²SCAN": {"site_without_the_guest": {"neighbours": "4 Co at a mean 2.30 Å and 6 Si at a mean 2.66 Å", "Voronoi_volume_A3": 13.5}, "guest_to_neighbours_A": {"Co": [2.3, 2.31, 2.31, 2.31], "Si": [2.68, 2.68, 2.68, 2.68, 2.68, 2.68]}, "guest_Voronoi_volume_A3": 13.7, "largest_move_of_the_host_A": 0.03, "guest_Bader_charge_e": -0.09, "guest_Hirshfeld_moment_muB": 0.0}, "PBEsol": {"guest_Hirshfeld_moment_muB": 0.0}, "RPBE": {"guest_Hirshfeld_moment_muB": 0.0}}], "at_the_interface": [{"form": "in place of Si, 3.1 Å from the plane (the tightest site)", "such_places_per_nm2": 1.17, "note": "The guest or the wire has displaced an atom of the other material, so the interface is no longer sharp.", "r²SCAN": {"site_without_the_guest": {"neighbours": "3 Co at a mean 2.28 Å, 4 Ti at a mean 2.64 Å and 3 Si at a mean 2.67 Å", "Voronoi_volume_A3": 12.6}, "guest_off_that_site_A": 2.25, "guest_to_neighbours_A": {"Si": [2.39, 2.4, 2.42, 2.43, 2.44, 2.45, 2.48], "Ti": [2.6], "Co": [2.63, 2.63, 2.63, 2.7, 2.74, 2.75]}, "guest_Voronoi_volume_A3": 10.8, "largest_move_of_the_host_A": 2.34, "guest_Bader_charge_e": -0.87, "guest_Hirshfeld_moment_muB": 0.0, "segregation_energy_eV": -0.37}}, {"form": "in place of Si, 0.8 Å from the plane (the tightest site)", "such_places_per_nm2": 1.17, "r²SCAN": {"site_without_the_guest": {"neighbours": "3 Co at a mean 2.28 Å, 4 Ti at a mean 2.64 Å and 3 Si at a mean 2.67 Å", "Voronoi_volume_A3": 12.6}, "guest_to_neighbours_A": {"Ti": [2.37, 2.61, 2.61, 2.61], "Co": [2.43, 2.43, 2.43], "Si": [2.75, 2.75, 2.75]}, "guest_Voronoi_volume_A3": 12.9, "largest_move_of_the_host_A": 0.1, "guest_Bader_charge_e": -1.25, "guest_Hirshfeld_moment_muB": 0.04, "segregation_energy_eV": -0.07}, "PBEsol": {"guest_Hirshfeld_moment_muB": 0.0}, "RPBE": {"guest_Hirshfeld_moment_muB": 0.0}}, {"form": "off its site, 3.1 Å from the plane, with one Si site left empty 2.2 Å away", "such_places_per_nm2": 3.5, "r²SCAN": {"site_without_the_guest": {"neighbours": "3 Co at a mean 2.27 Å, 4 Ti at a mean 2.67 Å and 3 Si at a mean 2.66 Å", "Voronoi_volume_A3": 12.9}, "guest_off_that_site_A": 2.21, "guest_to_neighbours_A": {"Si": [2.34, 2.4, 2.41, 2.44, 2.44, 2.47, 2.48], "Co": [2.63, 2.65, 2.66, 2.68, 2.7, 2.72]}, "guest_Voronoi_volume_A3": 11.5, "largest_move_of_the_host_A": 1.0, "guest_Bader_charge_e": -0.8, "guest_Hirshfeld_moment_muB": 0.0, "segregation_energy_eV": 0.18}}, {"form": "in place of Si, 2.4 Å from the plane (the roomiest site)", "such_places_per_nm2": 3.5, "r²SCAN": {"site_without_the_guest": {"neighbours": "4 Co at a mean 2.34 Å and 6 Si at a mean 2.60 Å", "Voronoi_volume_A3": 13.2}, "guest_to_neighbours_A": {"Co": [2.33, 2.33, 2.39, 2.48], "Si": [2.47, 2.52, 2.59, 2.65, 2.71, 2.75]}, "guest_Voronoi_volume_A3": 13.5, "largest_move_of_the_host_A": 0.1, "guest_Bader_charge_e": -0.24, "guest_Hirshfeld_moment_muB": 0.12, "segregation_energy_eV": 0.24}}, {"form": "in place of Si, 0.9 Å from the plane", "such_places_per_nm2": 3.5, "r²SCAN": {"site_without_the_guest": {"neighbours": "3 Co at a mean 2.27 Å, 4 Ti at a mean 2.69 Å and 3 Si at a mean 2.64 Å", "Voronoi_volume_A3": 13.2}, "guest_to_neighbours_A": {"Co": [2.32, 2.38, 2.4], "Ti": [2.4, 2.54, 2.66, 2.98], "Si": [2.67, 2.69, 2.77]}, "guest_Voronoi_volume_A3": 13.4, "largest_move_of_the_host_A": 0.59, "guest_Hirshfeld_moment_muB": 0.03, "segregation_energy_eV": 0.39}}, {"form": "off its site, 3.1 Å from the plane, with one Si site left empty 2.4 Å away", "such_places_per_nm2": 1.17, "r²SCAN": {"site_without_the_guest": {"neighbours": "4 Co at a mean 2.31 Å, 6 Si at a mean 2.66 Å and 1 Ti at a mean 2.87 Å", "Voronoi_volume_A3": 13.0}, "guest_off_that_site_A": 2.36, "guest_to_neighbours_A": {"Si": [2.36, 2.37, 2.4, 2.42, 2.42, 2.43, 2.5], "Co": [2.61, 2.62, 2.66, 2.66, 2.7, 2.76]}, "guest_Voronoi_volume_A3": 11.3, "largest_move_of_the_host_A": 0.62, "guest_Bader_charge_e": -0.89, "guest_Hirshfeld_moment_muB": 0.0, "segregation_energy_eV": 0.67}}, {"form": "off its site, 3.2 Å from the plane, with one Si site left empty 2.4 Å away", "such_places_per_nm2": 3.5, "r²SCAN": {"site_without_the_guest": {"neighbours": "4 Co at a mean 2.30 Å, 6 Si at a mean 2.67 Å and 1 Ti at a mean 2.76 Å", "Voronoi_volume_A3": 12.9}, "guest_off_that_site_A": 2.37, "guest_to_neighbours_A": {"Si": [2.39, 2.4, 2.41, 2.42, 2.42, 2.43, 2.46], "Co": [2.63, 2.63, 2.64, 2.65, 2.67, 2.73]}, "guest_Voronoi_volume_A3": 11.3, "largest_move_of_the_host_A": 0.6, "guest_Bader_charge_e": -0.83, "guest_Hirshfeld_moment_muB": 0.0, "segregation_energy_eV": 0.7}}], "lowest_form": {"segregation_energy_eV": {"r²SCAN": -0.07, "PBEsol": -0.17, "RPBE": -0.13}, "agreement": "The methods agree on the sign. In r²SCAN, PBEsol and RPBE the interface binds the guest. They span 0.10 eV, or 59% of the largest."}, "cohesion": {"method": "The cell is parted between its two materials by 13 Å of vacuum, with a dipole correction, and relaxed. The change in the work of separation is the guest's energy on the faces less that in its lowest form at the interface (Rice and Wang's measure), so a positive one strengthens it and a negative one embrittles it. This is ideal brittle parting, with no plasticity, and it matters only as far as the guest gathers there. r²SCAN relaxed 4 of the potential's forms on the faces. The two materials stay joined at the cell's second interface.", "lab_check": "This sort missed its lab check, of the sign of a guest's effect on adhesion. With the guest in the lowest form that counted on either face, r²SCAN (in some cases r²SCAN+rVV10) had the right sign in 12 of 13 cases where it lowers a measured adhesion, and in 6 of 11 where it raises one (3 of 11 before we found values on oxides' faces unsound, and stopped counting them). With the guest kept on the wire's face those were 9 of 13 and 9 of 11. Most of the measurements are loose, and a bare face can be far more reactive than a real one.", "doubts": ["Some of these results are doubtful; see the notes after them."], "with_the_guest_on_the_face_of_the_wire": {"form": "2.1 Å beneath the outermost plane of the face of CoSi2, with one Si site left empty 2.1 Å away", "r²SCAN": {"site_without_the_guest": {"neighbours": "3 Co at a mean 2.27 Å and 3 Si at a mean 2.59 Å"}, "guest_off_that_site_A": 2.1, "guest_to_neighbours_A": {"Si": [2.38, 2.38, 2.39, 2.46, 2.46, 2.46, 2.48], "Co": [2.61, 2.61, 2.62, 2.67, 2.67, 2.67]}, "guest_Voronoi_volume_A3": 11.5, "largest_move_of_the_host_A": 0.14, "guest_Bader_charge_e": -0.73, "guest_Hirshfeld_moment_muB": 0.0, "change_in_work_function_eV": -0.3, "segregation_energy_eV": -0.78}, "PBEsol": {"guest_Hirshfeld_moment_muB": 0.0}, "RPBE": {"guest_Hirshfeld_moment_muB": 0.0}, "change_in_work_of_separation_eV_per_guest": {"r²SCAN": -0.71, "PBEsol": -0.68, "RPBE": -0.69}}, "with_the_guest_on_the_face_of_the_other_material": {"form": "1.2 Å beyond the outermost plane of the face of Ti, with one Si site left empty on the other face", "r²SCAN": {"site_without_the_guest": {"neighbours": "3 Co at a mean 2.27 Å and 3 Si at a mean 2.59 Å"}, "guest_to_neighbours_A": {"Ti": [2.3, 2.34, 2.38]}, "largest_move_of_the_host_A": 0.48, "guest_Hirshfeld_moment_muB": 0.08, "change_in_work_function_eV": 0.05}, "PBEsol": {"guest_Hirshfeld_moment_muB": 0.01}, "RPBE": {"guest_Hirshfeld_moment_muB": 0.01}}, "notes_on_the_results": {"doubts": ["In r²SCAN, PBEsol and RPBE, on the faces, the cell without the guest is magnetic, and the guest can change its moments.", "The clean CoSi2 parts more easily within itself, so this isn't where the joint would break, and its own atoms may also gain by staying on the other face."]}}, "structure": {"about": "The lowest form at the interface, relaxed in r²SCAN, in Å, from the guest outwards. The interface is normal to z.", "cell": [[9.396, 3.255, 0.0], [-7.517, 6.51, 0.0], [0.0, 0.0, 24.549]], "atoms": "Ru 0.00 0.00 0.00; Ti 0.00 0.00 2.37; Co -1.96 1.08 -0.94; Co 1.92 1.15 -0.94; Co 0.04 -2.24 -0.94; Ti -2.01 -1.36 0.95; Ti -0.17 2.42 0.95; Ti 2.18 -1.06 0.95; Si -1.80 -1.06 -1.79; Si -0.02 2.09 -1.79; Si 1.82 -1.03 -1.79; Ti -2.54 1.12 1.68; Ti 0.30 -2.76 1.68; Ti 2.24 1.64 1.68; Si 1.92 -3.32 -0.34; Si 1.92 3.32 -0.34; Si -3.84 0.00 -0.34; Si -2.12 3.23 -0.30; Si 3.85 0.22 -0.29; Si -1.73 -3.45 -0.30; Si -1.90 1.09 -3.29; Si 1.90 1.10 -3.29; Si 0.01 -2.20 -3.29; Co -3.62 -2.20 -0.91; Co -0.10 4.24 -0.91; Co 3.72 -2.04 -0.91; Co -1.87 -1.08 -4.06; Co 1.87 -1.08 -4.06; Co 0.00 2.16 -4.06; Ti -1.36 1.12 4.35; Ti 1.66 0.62 4.35; Ti -0.29 -1.74 4.35; Si -3.77 2.21 -1.83; Si -0.02 -4.37 -1.83; Si 3.80 2.17 -1.83; Ti 0.63 2.92 3.81; Ti -2.84 -0.92 3.81; Ti 2.22 -2.00 3.81; Si 0.00 0.00 -4.85; Ti 0.94 4.65 1.77; Ti -4.50 -1.52 1.77; Ti 3.56 -3.14 1.77; Si 3.74 -2.14 -3.27; Si -0.02 4.31 -3.27; Si -3.72 -2.17 -3.27; Ti -2.38 -3.51 3.53; Ti -1.84 3.82 3.53; Ti 4.23 -0.31 3.53; Ti 0.79 -4.26 3.88; Ti -4.08 1.44 3.88; Ti 3.30 2.82 3.88; Ti 5.64 -1.09 1.08; Co -5.64 1.09 -1.09; Ti -5.64 1.08 1.54; Co -3.76 2.20 -4.09; Co 3.79 2.16 -4.09; Co -0.03 -4.36 -4.09; Si 5.64 -1.09 -1.81; Si -3.74 0.01 -4.85; Si 1.86 -3.25 -4.85; Si 1.88 3.23 -4.85; Si -1.87 3.26 -4.84; Si -1.89 -3.25 -4.84; Si 3.76 -0.01 -4.84; Si -5.64 1.08 -3.38; Si 0.01 2.17 -6.37; Si -1.88 -1.08 -6.37; Si 1.88 -1.09 -6.37; Ti 2.89 -0.46 6.32; Ti -1.84 -2.28 6.32; Ti -1.05 2.73 6.32; Co 5.64 -1.08 -4.07; Ti -2.89 0.53 6.52; Co 0.00 0.00 -7.15; Ti 0.99 -2.77 6.52; Ti 1.90 2.23 6.52; Ti 0.00 0.00 7.18; Ti 3.81 -3.20 5.80; Ti 4.73 1.55 5.80; Si -3.76 2.17 -6.39; Si 3.77 2.17 -6.39; Si 0.00 -4.35 -6.39; Co -1.87 3.26 -7.14; Co -1.88 -3.25 -7.14; Co 3.76 -0.01 -7.14; Co -3.76 0.01 -7.16; Co 1.89 3.25 -7.16; Co 1.87 -3.26 -7.16; Si -1.87 1.09 -7.91; Si 0.00 -2.17 -7.91; Si 1.88 1.08 -7.91; Ti 5.64 -1.09 5.99; Ti -5.64 1.08 6.24; Si 5.64 -1.09 -6.38; Si -3.76 -2.17 -7.91; Si 0.01 4.34 -7.92; Si 3.76 -2.17 -7.91; Ti 0.18 2.93 8.68; Ti -2.63 -1.31 8.68; Ti 2.45 -1.62 8.68; Si 0.00 0.00 -9.45; Ti -1.80 1.12 9.28; Ti 1.87 1.00 9.28; Ti -0.07 -2.12 9.28; Ti 4.73 0.25 8.33; Ti -4.40 2.00 8.49; Si -5.64 1.08 -7.95; Ti 4.93 -2.54 8.33; Ti -5.46 -0.45 8.49; Si -1.87 3.27 -9.44; Si -1.89 -3.26 -9.44; Si 3.77 -0.01 -9.44; Si 1.89 3.26 -9.45; Si -3.76 0.00 -9.46; Si 1.88 -3.26 -9.45; Ti 8.38 -1.62 5.80; Co -1.88 1.11 -10.21; Co -0.02 -2.19 -10.21; Co 1.90 1.08 -10.21; Si 0.00 0.00 10.65; Ti 7.25 -0.97 8.33; Co 0.00 4.35 -10.22; Co -3.76 -2.18 -10.22; Co 3.77 -2.17 -10.22; Ti -7.05 1.70 8.49; Si -1.89 -1.07 -10.97; Si 0.03 2.17 -10.98; Si 1.87 -1.11 -10.97; Si -3.83 0.05 10.56; Si 1.96 3.29 10.56; Si 1.87 -3.34 10.56; Si -1.72 3.29 10.62; Si -1.98 -3.14 10.62; Si 3.71 -0.15 10.62; Co 0.10 2.14 11.25; Co -1.90 -0.98 11.25; Co 1.80 -1.16 11.25; Co -5.64 1.08 -10.29; Si -3.75 2.18 -11.02; Si -0.01 -4.34 -11.02; Si 3.77 2.16 -11.02; Co -3.69 2.23 11.15; Co 3.77 2.08 11.15; Co -0.09 -4.31 11.15; Si -1.86 1.14 12.10; Si 1.92 1.03 12.10; Si -0.06 -2.18 12.10; Si 5.64 -1.09 -11.02; Co 5.64 -1.09 11.16; Si 0.01 4.33 12.07; Si -3.76 -2.16 12.07; Si 3.75 -2.18 12.07; Si -5.64 1.08 12.00"}, "notes_on_the_results": {"doubts": ["A form at the interface that relaxed about 0.3 eV lower isn't counted, since in it the materials mixed.", "In r²SCAN, at the interface, the cell without the guest is magnetic, which may be an artefact."]}, "run_times": ["relaxations with the learned potential PET-MAD, which propose the guest's sites, 3 runs (96 to 153 atoms): 38 to 506 s each on 16 vCPUs (AMD EPYC).", "r²SCAN relaxation, 17 runs (96 to 153 atoms): 70 to 1,510 s each on 8 vCPUs (AMD EPYC, Intel Xeon).", "r²SCAN single point, with a search for lower electronic states, in the DFT code, 2 runs (96 atoms): 477 to 795 s each on 8 vCPUs (AMD EPYC).", "PBEsol stresses of the perfect crystal, for its lattice, in the DFT code (3 atoms): 6 s on 16 vCPUs (AMD EPYC).", "PBEsol single point, with a search for lower electronic states, in the DFT code, 2 runs (96 atoms): 176 to 221 s each on 8 vCPUs (AMD EPYC).", "RPBE stresses of the perfect crystal, for its lattice, in the DFT code (3 atoms): 6 s on 16 vCPUs (AMD EPYC).", "RPBE single point, with a search for lower electronic states, in the DFT code, 2 runs (96 atoms): 163 to 270 s each on 8 vCPUs (AMD EPYC).", "r²SCAN single point, with a search for lower electronic states, in the DFT code (153 atoms): 7,226 s on 16 vCPUs (AMD EPYC).", "r²SCAN single point, with a search for lower electronic states, in the DFT code, 7 runs (153 atoms): 1,159 to 4,226 s each on 32 vCPUs (AMD EPYC, Intel Xeon).", "PBEsol single point, with a search for lower electronic states, in the DFT code, 3 runs (153 atoms): 19 to 31 s each on one H100.", "PBEsol single point, with a search for lower electronic states, in the DFT code, 2 runs (153 atoms): 17 to 31 s each on one H200.", "RPBE single point, with a search for lower electronic states, in the DFT code, 3 runs (153 atoms): 28 to 40 s each on one H100.", "RPBE single point, with a search for lower electronic states, in the DFT code, 2 runs (153 atoms): 24 to 29 s each on one H200.", "r²SCAN relaxation (153 atoms): 25 s on one H200.", "r²SCAN relaxation, 7 runs (153 atoms): 34 to 70 s each on one H100.", "r²SCAN single point, with a search for lower electronic states, in the DFT code (153 atoms): 63 s on one H200.", "r²SCAN single point, with a search for lower electronic states, in the DFT code, 2 runs (153 atoms): 60 to 73 s each on one H100."]}